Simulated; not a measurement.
{"formula": "Ta3SiN4", "space_group": "Pm-3m", "property": "core-level shift in X-ray photoemission", "of": {"line": "Si 2p", "reference": "silicon, in space group 227"}, "method": {"name": "r²SCAN without spin–orbit coupling, with a core electron lifted to the Fermi level on one atom in a supercell of 32 atoms, and the valence electrons relaxed (ΔSCF). Our own script subtracts the reference crystal's result", "program": "VASP 6.6.1, with our DFT code and pydefect 0.10.1 for a charged supercell's images", "known_error": "In our tests on 43 lines of metals it missed the measured shifts by 0.3 eV on average, and Pd's and Pt's in intermetallics were about 0.6 too high."}, "notes": ["The reference is counted from its valence band's top, so the shift is higher than it would be from its Fermi level, by up to its gap. The reference's hole is corrected for its periodic images, and that is subtracted with it.", "A positive shift is a higher binding energy than the reference's. The initial-state part is from the level's depth in the ground state, and the screening part is positive where the hole is screened less well than in the reference. Satellites, vibrations and surfaces are left out.", "The level's depth is from the crystal's own cell, and the screening part from two runs of the supercell with the same settings, with the hole and without. There the hole's atom is a species of its own, and the others may have softer PAW files.", "The reference was calculated at its measured structure."], "structure": {"cell": {"a": 4.391}, "sites": [["Ta", "3c", 0, 0.5, 0.5], ["Si", "1a", 0, 0, 0], ["N", "1b", 0.5, 0.5, 0.5], ["N", "3d", 0.5, 0, 0]], "relaxed_in": "r²SCAN", "starting_structure": "an ordered model of a disordered alloy, made by putting other elements into a structure from the Materials Project or the Crystallography Open Database and relaxing it with the learned potential PET-OMat"}, "values": {"binding_energy_from_the_fermi_level_eV": 101.11, "binding_energy_shift_eV": 2.32, "initial_state_part_eV": 2.24, "screening_part_eV": 0.08, "counted_from": "the Fermi level", "reference_counted_from": "the valence band's top"}, "ground_state": {"method": "r²SCAN", "program": "our DFT code", "energy_above_hull_meV_per_atom": 782, "magnetic_order": "none"}, "run_times": {"this_property": ["Our DFT code, r²SCAN DFPT permittivity and Born charges with their ground state (2 atoms, 9×9×9 k-mesh, further k-points of its own for the field's response): 3 s on 4 vCPUs (AMD EPYC).", "pydefect, image-charge correction: 2 s on 4 vCPUs (AMD EPYC).", "Its runs, timed or not, include those on its reference."]}}